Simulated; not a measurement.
{"series": "AlN with 6 Mg on cation sites and 6 Hf on cation sites, in a cell of 48 formula units, stress-free", "what_changes": "the dopants' arrangement", "about": "These values are gathered from the members' own records, and the series may have further members that aren't given here. A pair of members is compared in the methods that have both. The methods disagree on it if two put it in opposite orders, each by more than any stated margin, and it's otherwise too close to tell if one is within that margin. Signs are counted likewise. A percentage is null where the mean size is within the margin. Agreement between methods doesn't show that they're right.", "quantities": [{"quantity": "the rock salt phase's energy over the wurtzite phase's, in meV per formula unit", "methods_and_checks": ["DFT, from structures that the learned potential PET-MAD proposed. Each semilocal functional has its own relaxations, and any other method is a single point on those of r²SCAN+rVV10. Rock salt's cations are always quasi-random. The nearest checks against measurements follow, for r²SCAN+rVV10. The dopant's share past which rock salt is lower than wurtzite, against where it first appears in films: 33% off on 4 values (mark 25%). This missed our marks. It's 49% against 35 to 40% in AlScN, 37% against 58% in ZnMgO, and 19% against 30% in AlCrN."], "members": [{"member": "in quasi-random arrangement 1", "r²SCAN+rVV10": 153.7, "r²SCAN": 197.7, "PBEsol": 77.6, "LDA": 60.6, "HSE06": 155.0}, {"member": "in quasi-random arrangement 2", "r²SCAN+rVV10": 197.1, "r²SCAN": 240.5, "PBEsol": 118.2, "LDA": 103.8, "HSE06": 196.8}, {"member": "in quasi-random arrangement 3", "r²SCAN+rVV10": 188.7, "r²SCAN": 232.5, "PBEsol": 110.8, "LDA": 95.4, "HSE06": 189.3}, {"member": "in quasi-random arrangement 4", "r²SCAN+rVV10": 172.9, "r²SCAN": 217.0, "PBEsol": 94.8, "LDA": 78.4, "HSE06": 173.5}, {"member": "filling adjacent basal planes in turn", "r²SCAN+rVV10": 140.0, "r²SCAN": 184.5, "PBEsol": 67.7, "LDA": 51.2, "HSE06": 138.0}, {"member": "confined to every second basal plane", "r²SCAN+rVV10": 139.0, "r²SCAN": 183.2, "PBEsol": 63.9, "LDA": 47.0, "HSE06": 139.3}, {"member": "filling whole columns along c", "r²SCAN+rVV10": 215.7, "r²SCAN": 259.4, "PBEsol": 135.7, "LDA": 120.4, "HSE06": 218.4}], "agreement": {"margin": 2.0, "all methods": {"on_each_member's_sign": {"agree": 7, "disagree": 0}, "on_each_pair's_order": {"agree": 20, "disagree": 0, "too_close_to_tell": 1}}, "r²SCAN against r²SCAN+rVV10": {"on_each_member's_sign": {"agree": 7, "disagree": 0}, "on_each_pair's_order": {"agree": 20, "disagree": 0, "too_close_to_tell": 1}, "mean_difference": 44.0, "mean_absolute_difference_as_percent_of_the_mean_size": 25.5, "mean_absolute_difference_in_changes_between_members_as_percent_of_their_mean_size": 1.2}, "PBEsol against r²SCAN+rVV10": {"on_each_member's_sign": {"agree": 7, "disagree": 0}, "on_each_pair's_order": {"agree": 20, "disagree": 0, "too_close_to_tell": 1}, "mean_difference": -76.9, "mean_absolute_difference_as_percent_of_the_mean_size": 44.6, "mean_absolute_difference_in_changes_between_members_as_percent_of_their_mean_size": 8.6}, "LDA against r²SCAN+rVV10": {"on_each_member's_sign": {"agree": 7, "disagree": 0}, "on_each_pair's_order": {"agree": 20, "disagree": 0, "too_close_to_tell": 1}, "mean_difference": -92.9, "mean_absolute_difference_as_percent_of_the_mean_size": 53.9, "mean_absolute_difference_in_changes_between_members_as_percent_of_their_mean_size": 6.5}, "HSE06 against r²SCAN+rVV10": {"on_each_member's_sign": {"agree": 7, "disagree": 0}, "on_each_pair's_order": {"agree": 20, "disagree": 0, "too_close_to_tell": 1}, "mean_difference": 0.457, "mean_absolute_difference_as_percent_of_the_mean_size": 0.6, "mean_absolute_difference_in_changes_between_members_as_percent_of_their_mean_size": 4.6}}}, {"quantity": "the wurtzite phase's gap, in eV", "methods_and_checks": ["DFT, from structures that the learned potential PET-MAD proposed. Each semilocal functional has its own relaxations, and any other method is a single point on those of r²SCAN+rVV10. The gap counts a defect's level. The nearest checks against measurements follow. The HSE06 gap, against AlScN, AlBN, AlYN and ZnMgO films: 12% off on 13 values (mark 10%); the changes are 39% off; 7 of 8 go the right way. This missed our marks."], "members": [{"member": "in quasi-random arrangement 1", "r²SCAN+rVV10": 2.49, "r²SCAN": 2.51, "PBEsol": 2.11, "LDA": 2.07, "HSE06": 3.29}, {"member": "in quasi-random arrangement 2", "r²SCAN+rVV10": 3.25, "r²SCAN": 3.27, "PBEsol": 2.8, "LDA": 2.78, "HSE06": 4.08}, {"member": "in quasi-random arrangement 3", "r²SCAN+rVV10": 3.17, "r²SCAN": 3.19, "PBEsol": 2.72, "LDA": 2.7, "HSE06": 3.97}, {"member": "in quasi-random arrangement 4", "r²SCAN+rVV10": 2.97, "r²SCAN": 2.99, "PBEsol": 2.55, "LDA": 2.51, "HSE06": 3.81}, {"member": "filling adjacent basal planes in turn", "r²SCAN+rVV10": 2.61, "r²SCAN": 2.63, "PBEsol": 2.22, "LDA": 2.21, "HSE06": 3.37}, {"member": "confined to every second basal plane", "r²SCAN+rVV10": 2.89, "r²SCAN": 2.91, "PBEsol": 2.47, "LDA": 2.46, "HSE06": 3.68}, {"member": "filling whole columns along c", "r²SCAN+rVV10": 3.95, "r²SCAN": 3.98, "PBEsol": 3.39, "LDA": 3.39, "HSE06": 4.73}], "agreement": {"margin": 0.03, "all methods": {"on_each_member's_sign": {"agree": 7, "disagree": 0}, "on_each_pair's_order": {"agree": 21, "disagree": 0}}, "r²SCAN against r²SCAN+rVV10": {"on_each_member's_sign": {"agree": 7, "disagree": 0}, "on_each_pair's_order": {"agree": 21, "disagree": 0}, "mean_difference": 0.0214, "mean_absolute_difference_as_percent_of_the_mean_size": 0.7, "mean_absolute_difference_in_changes_between_members_as_percent_of_their_mean_size": 0.5}, "PBEsol against r²SCAN+rVV10": {"on_each_member's_sign": {"agree": 7, "disagree": 0}, "on_each_pair's_order": {"agree": 21, "disagree": 0}, "mean_difference": -0.439, "mean_absolute_difference_as_percent_of_the_mean_size": 14.4, "mean_absolute_difference_in_changes_between_members_as_percent_of_their_mean_size": 11.6}, "LDA against r²SCAN+rVV10": {"on_each_member's_sign": {"agree": 7, "disagree": 0}, "on_each_pair's_order": {"agree": 21, "disagree": 0}, "mean_difference": -0.459, "mean_absolute_difference_as_percent_of_the_mean_size": 15.0, "mean_absolute_difference_in_changes_between_members_as_percent_of_their_mean_size": 10.4}, "HSE06 against r²SCAN+rVV10": {"on_each_member's_sign": {"agree": 7, "disagree": 0}, "on_each_pair's_order": {"agree": 21, "disagree": 0}, "mean_difference": 0.8, "mean_absolute_difference_as_percent_of_the_mean_size": 26.3, "mean_absolute_difference_in_changes_between_members_as_percent_of_their_mean_size": 5.9}}}, {"quantity": "the barrier to uniform reversal by the layered hexagonal structure, in meV per formula unit", "methods_and_checks": ["DFT, from structures that the learned potential PET-MAD proposed. Each semilocal functional has its own relaxations, and any other method is a single point on those of r²SCAN+rVV10. A barrier is its top over the starting state, so it leaves out the larger climb from any lower structure on the way. Barriers have no measured values. The nearest checks against measurements follow, for r²SCAN+rVV10. The steepest slope of a uniform reversal's energy against its polarisation, in stress-free cells, against alloy films' coercive fields: 4.0 times as large on 9 values (mark 50%). This missed our marks. In clamped AlScN it's 6 times. Films switch by nuclei and moving walls. That slope's relative changes, against those of coercive fields: the changes are 39% off; 12 of 14 go the right way. This met our marks."], "members": [{"member": "in quasi-random arrangement 1", "r²SCAN+rVV10": 116.4, "r²SCAN": 125.4, "PBEsol": 89.8, "LDA": 85.8, "HSE06": 115.1}, {"member": "in quasi-random arrangement 2", "r²SCAN+rVV10": 126.1, "r²SCAN": 135.0, "PBEsol": 98.4, "LDA": 94.8, "HSE06": 124.2}, {"member": "in quasi-random arrangement 3", "r²SCAN+rVV10": 121.4, "r²SCAN": 130.3, "PBEsol": 94.9, "LDA": 91.5, "HSE06": 119.6}, {"member": "in quasi-random arrangement 4", "r²SCAN+rVV10": 139.1, "r²SCAN": 148.3, "PBEsol": 110.2, "LDA": 106.7, "HSE06": 137.6}, {"member": "filling adjacent basal planes in turn", "r²SCAN+rVV10": 169.2, "r²SCAN": 177.9, "PBEsol": 141.6, "LDA": 139.9, "HSE06": 165.4}, {"member": "confined to every second basal plane", "r²SCAN+rVV10": 142.5, "r²SCAN": 151.8, "PBEsol": 113.7, "LDA": 110.7, "HSE06": 139.9}, {"member": "filling whole columns along c", "r²SCAN+rVV10": 144.1, "r²SCAN": 153.7, "PBEsol": 113.4, "LDA": 109.8, "HSE06": 143.9}], "agreement": {"margin": 2.0, "all methods": {"on_each_member's_sign": {"agree": 7, "disagree": 0}, "on_each_pair's_order": {"agree": 20, "disagree": 0, "too_close_to_tell": 1}}, "r²SCAN against r²SCAN+rVV10": {"on_each_member's_sign": {"agree": 7, "disagree": 0}, "on_each_pair's_order": {"agree": 20, "disagree": 0, "too_close_to_tell": 1}, "mean_difference": 9.09, "mean_absolute_difference_as_percent_of_the_mean_size": 6.6, "mean_absolute_difference_in_changes_between_members_as_percent_of_their_mean_size": 1.7}, "PBEsol against r²SCAN+rVV10": {"on_each_member's_sign": {"agree": 7, "disagree": 0}, "on_each_pair's_order": {"agree": 20, "disagree": 0, "too_close_to_tell": 1}, "mean_difference": -28.1, "mean_absolute_difference_as_percent_of_the_mean_size": 20.5, "mean_absolute_difference_in_changes_between_members_as_percent_of_their_mean_size": 8.4}, "LDA against r²SCAN+rVV10": {"on_each_member's_sign": {"agree": 7, "disagree": 0}, "on_each_pair's_order": {"agree": 20, "disagree": 0, "too_close_to_tell": 1}, "mean_difference": -31.4, "mean_absolute_difference_as_percent_of_the_mean_size": 22.9, "mean_absolute_difference_in_changes_between_members_as_percent_of_their_mean_size": 9.6}, "HSE06 against r²SCAN+rVV10": {"on_each_member's_sign": {"agree": 7, "disagree": 0}, "on_each_pair's_order": {"agree": 20, "disagree": 0, "too_close_to_tell": 1}, "mean_difference": -1.87, "mean_absolute_difference_as_percent_of_the_mean_size": 1.4, "mean_absolute_difference_in_changes_between_members_as_percent_of_their_mean_size": 6.3}}}, {"quantity": "the barrier on the lowest free path found, in meV per formula unit", "methods_and_checks": ["DFT, from structures that the learned potential PET-MAD proposed. Each semilocal functional has its own relaxations, and any other method is a single point on those of r²SCAN+rVV10. A barrier is its top over the starting state, so it leaves out the larger climb from any lower structure on the way. On a free path the rows of atoms needn't reverse in step, so its barrier depends on the cell's size. The main method is r²SCAN+rVV10. The other methods have only the saddle that is highest in the main one. Barriers have no measured values. The nearest checks against measurements follow, for r²SCAN+rVV10. The steepest slope of a uniform reversal's energy against its polarisation, in stress-free cells, against alloy films' coercive fields: 4.0 times as large on 9 values (mark 50%). This missed our marks. In clamped AlScN it's 6 times. Films switch by nuclei and moving walls. That slope's relative changes, against those of coercive fields: the changes are 39% off; 12 of 14 go the right way. This met our marks."], "members": [{"member": "in quasi-random arrangement 1", "r²SCAN+rVV10": 66.2, "r²SCAN": 63.4, "PBEsol": 63.1, "LDA": 65.8, "HSE06": 62.6}, {"member": "in quasi-random arrangement 2", "r²SCAN+rVV10": 72.1, "r²SCAN": 70.2, "PBEsol": 68.5, "LDA": 70.4, "HSE06": 68.3}, {"member": "in quasi-random arrangement 3", "r²SCAN+rVV10": 67.8, "r²SCAN": 65.4, "PBEsol": 64.8, "LDA": 67.3, "HSE06": 63.2}, {"member": "in quasi-random arrangement 4", "r²SCAN+rVV10": 71.9, "r²SCAN": 68.8, "PBEsol": 69.4, "LDA": 72.5, "HSE06": 67.2}, {"member": "filling adjacent basal planes in turn", "r²SCAN+rVV10": 82.3, "r²SCAN": 78.0, "PBEsol": 78.8, "LDA": 83.0, "HSE06": 76.1}, {"member": "confined to every second basal plane", "r²SCAN+rVV10": 76.3, "r²SCAN": 72.9, "PBEsol": 73.8, "LDA": 76.6, "HSE06": 72.2}, {"member": "filling whole columns along c", "r²SCAN+rVV10": 74.3, "r²SCAN": 72.1, "PBEsol": 71.3, "LDA": 73.5, "HSE06": 71.0}], "agreement": {"margin": 2.0, "all methods": {"on_each_member's_sign": {"agree": 7, "disagree": 0}, "on_each_pair's_order": {"agree": 16, "disagree": 0, "too_close_to_tell": 5}}, "r²SCAN against r²SCAN+rVV10": {"on_each_member's_sign": {"agree": 7, "disagree": 0}, "on_each_pair's_order": {"agree": 17, "disagree": 0, "too_close_to_tell": 4}, "mean_difference": -2.87, "mean_absolute_difference_as_percent_of_the_mean_size": 3.9, "mean_absolute_difference_in_changes_between_members_as_percent_of_their_mean_size": 15.2}, "PBEsol against r²SCAN+rVV10": {"on_each_member's_sign": {"agree": 7, "disagree": 0}, "on_each_pair's_order": {"agree": 17, "disagree": 0, "too_close_to_tell": 4}, "mean_difference": -3.03, "mean_absolute_difference_as_percent_of_the_mean_size": 4.1, "mean_absolute_difference_in_changes_between_members_as_percent_of_their_mean_size": 8.0}, "LDA against r²SCAN+rVV10": {"on_each_member's_sign": {"agree": 7, "disagree": 0}, "on_each_pair's_order": {"agree": 17, "disagree": 0, "too_close_to_tell": 4}, "mean_difference": -0.257, "mean_absolute_difference_as_percent_of_the_mean_size": 1.0, "mean_absolute_difference_in_changes_between_members_as_percent_of_their_mean_size": 16.0}, "HSE06 against r²SCAN+rVV10": {"on_each_member's_sign": {"agree": 7, "disagree": 0}, "on_each_pair's_order": {"agree": 18, "disagree": 0, "too_close_to_tell": 3}, "mean_difference": -4.33, "mean_absolute_difference_as_percent_of_the_mean_size": 5.9, "mean_absolute_difference_in_changes_between_members_as_percent_of_their_mean_size": 17.3}}}, {"quantity": "the polarisation that reverses by the layered hexagonal structure, in μC/cm²", "methods_and_checks": ["DFT, from structures that the learned potential PET-MAD proposed. Each semilocal functional has its own relaxations, and any other method is a single point on those of r²SCAN+rVV10. The nearest checks against measurements follow, for r²SCAN+rVV10. The polarisation, against the remanent one of AlScN, AlBN, AlYN, AlGdN, GaScN and ZnMgO films: 7% off on 15 values (mark 10%); the changes are 37% off; 6 of 6 go the right way. This met our marks."], "members": [{"member": "in quasi-random arrangement 1", "r²SCAN+rVV10": 118.7, "r²SCAN": 119.0, "PBEsol": 117.4, "LDA": 118.7}, {"member": "in quasi-random arrangement 2", "r²SCAN+rVV10": 119.8, "r²SCAN": 119.9, "PBEsol": 118.6, "LDA": 120.1}, {"member": "in quasi-random arrangement 3", "r²SCAN+rVV10": 120.7, "r²SCAN": 120.8, "PBEsol": 119.4, "LDA": 121.0}, {"member": "in quasi-random arrangement 4", "r²SCAN+rVV10": 122.6, "r²SCAN": 122.7, "PBEsol": 121.6, "LDA": 123.3}, {"member": "filling adjacent basal planes in turn", "r²SCAN+rVV10": 127.5, "r²SCAN": 127.2, "PBEsol": 126.4, "LDA": 128.5}, {"member": "confined to every second basal plane", "r²SCAN+rVV10": 124.0, "r²SCAN": 123.8, "PBEsol": 122.8, "LDA": 124.6}, {"member": "filling whole columns along c", "r²SCAN+rVV10": 115.5, "r²SCAN": 115.6, "PBEsol": 114.1, "LDA": 115.6}], "agreement": {"margin": 0.3, "all methods": {"on_each_member's_sign": {"agree": 7, "disagree": 0}, "on_each_pair's_order": {"agree": 21, "disagree": 0}}, "r²SCAN against r²SCAN+rVV10": {"on_each_member's_sign": {"agree": 7, "disagree": 0}, "on_each_pair's_order": {"agree": 21, "disagree": 0}, "mean_difference": 0.0286, "mean_absolute_difference_as_percent_of_the_mean_size": 0.1, "mean_absolute_difference_in_changes_between_members_as_percent_of_their_mean_size": 4.9}, "PBEsol against r²SCAN+rVV10": {"on_each_member's_sign": {"agree": 7, "disagree": 0}, "on_each_pair's_order": {"agree": 21, "disagree": 0}, "mean_difference": -1.21, "mean_absolute_difference_as_percent_of_the_mean_size": 1.0, "mean_absolute_difference_in_changes_between_members_as_percent_of_their_mean_size": 3.4}, "LDA against r²SCAN+rVV10": {"on_each_member's_sign": {"agree": 7, "disagree": 0}, "on_each_pair's_order": {"agree": 21, "disagree": 0}, "mean_difference": 0.429, "mean_absolute_difference_as_percent_of_the_mean_size": 0.4, "mean_absolute_difference_in_changes_between_members_as_percent_of_their_mean_size": 9.1}}}]}